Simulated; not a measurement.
{"formula": "BiOBr", "space_group": "P4/nmm", "property": "an insulator's gap by self-consistent GW, the same whatever the starting functional", "method": {"name": "QSGW, starting from the crystal as relaxed in r²SCAN+rVV10", "program": "VASP 6.6.1; our DFT code", "as_run": ["QSGW, by VASP on top of our DFT code's G₀W₀, on the structure that r²SCAN+rVV10 relaxed in our DFT code, without spin–orbit coupling or phonons. Starting from HSE06, the levels and orbitals are iterated in both G and the screening."], "by_quantity": ["band gap, least direct gap: QSGW"], "in_general": "Quasiparticle self-consistent GW iterates the levels and orbitals until they reproduce themselves, so it doesn't depend on the starting functional. Its screening lacks the attraction between electrons and holes and is too weak, so its gaps were 0.55 eV wider than measured ones on average over 154 crystals (Großmann and colleagues, 2025). Spin–orbit coupling and phonons, which both narrow gaps, are left out. Our DFT code calculates the first step and VASP the further cycles. Our own scripts extrapolate the first step in plane waves and k-points, add the cycles' change, corrected for their coarse mesh, and interpolate onto denser bands."}, "notes": ["QSGW, by VASP on top of our DFT code's G₀W₀, on the structure that r²SCAN+rVV10 relaxed in our DFT code, without spin–orbit coupling or phonons. Starting from HSE06, the levels and orbitals are iterated in both G and the screening.", "Spin–orbit coupling on Bi can narrow the gap by tenths of an eV or more where its p or d states form a band edge, above all a degenerate one."], "values": {"band_gap_by_QSGW_in_eV": 4.05, "least_direct_gap_by_QSGW_in_eV": 4.41}, "structure": {"origin_choice": 2, "cell": {"a": 3.919, "c": 8.161}, "sites": [["Bi", "2c", 0.25, 0.25, 0.1525], ["O", "2a", 0.75, 0.25, 0], ["Br", "2c", 0.25, 0.25, 0.6576]], "relaxed_in": "r²SCAN+rVV10", "starting_structure": "a measured one from the Crystallography Open Database"}, "notes_on_the_results": {"notes": ["Band gap by QSGW: 4.05 eV, indirect, from a point near k = (0.4, 0, 0.5) to Z. The least direct gap is 4.41 eV, at Z. Here k is in the reciprocal axes of the conventional cell.", "Between the two edge states HSE06 gives a gap of 3.09 eV, one step of GW from it gives 3.76 and QSGW gives 4.05."], "on_the_method": {"caveats": ["The numerical error is about ±0.21 eV, its largest part from the last cycles' scatter."], "uncertainty_of_the_calculation": {"band gap": "0.21 eV"}}}, "run_times": {"this_calculation": ["Our DFT code, G₀W₀@HSE06 quasiparticle energies with their ground state, 2 runs (6 atoms, 313 bands, 100 eV screening cutoff): 61 s (16 k-points) and 4.8 min (64 k-points) on 4 vCPUs (AMD EPYC).", "Our DFT code, G₀W₀@r²SCAN quasiparticle energies with their ground state, 4 runs (6 atoms, 4 k-points): from 6 s (313 bands, 100 eV screening cutoff) to 2.1 min (1,239 bands, 260 eV screening cutoff) on 4 vCPUs (AMD EPYC), summing to 3.1 min.", "Our DFT code, r²SCAN+rVV10 single point with band energies (6 atoms, 64 k-points, bands at 6 k-points): 5 s on 4 vCPUs (AMD EPYC)."]}}